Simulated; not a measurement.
{"film": "organosilicate glass (SiCOH) with one methyl group to three Si", "gas": "Xe", "method": "Plane-wave PAW DFT in VASP 6.6.1, at Γ, in fixed periodic cells with one neutral molecule or atom of the gas. The learned potential PET-MAD-S 1.6, with D3, proposed the sites and paths, and chose the optimiser's steps. Any structure here was then relaxed on r²SCAN+rVV10's own forces, with a cutoff of 400 eV and VASP's standard PAW datasets for most non-metals. Those settings also gave the vibrations, and leave multiple bonds such as N₂'s about 1% too long. Energies are single points at those structures, with more accurate datasets and a cutoff of 600 eV, in r²SCAN+rVV10, rev-vdW-DF2, PBE0-D3(BJ) and r²SCAN. The last lacks long-range dispersion, and any of them may prefer another site or path than the first's. Spin is assumed to be absent. Energies have no zero-point or thermal term, unless they say so.", "cells": "The film is modelled by 5 periodic cells, with no surface, which were chosen from 12 for a low energy and a wide gap. Each was built from chosen groups, with no dangling bond, by Wooten, Winer and Weaire's bond switching on our own rough springs, at a chosen 1.72 g/cm³, so its chemistry is assumed, and a deposited film has more defects. The learned potential PET-MAD-S 1.6 then relaxed each, with or without a brief anneal, and kept whichever of 60 or more local disturbances lowered it, and r²SCAN+rVV10 relaxed it to zero stress. This case tried 5 of them, with their atoms relaxed again in VASP.", "check_against_measurements": "This case has no verdict of its own. r²SCAN+rVV10's medians, with zero-point energy, were compared with measurements by marks that were set beforehand. For He, Ne, H₂, O₂, Ar and N₂ in plain, melt-quenched amorphous SiO₂ they're 0.07 eV from silica glass's heats of solution on average, and five bind too strongly. That passes the mark of 0.1 eV, but is 64% of their mean size, so it shows little more than that they're small. SiO₂ of ordinary density that was built by bond switching does the same.", "known_errors": "These are in r²SCAN+rVV10, with percentages of the values' mean size. A case's cells scatter by 0.12 eV (33%) on average, as a standard deviation, so a median of five is itself rough. In cells of 22 films, nearly all of light elements, eight k-points, relaxing at the final settings, or single points in a second code (our DFT code) each moved the value by at most 0.006 eV (under 2%) on average, as did eight copies of the cell with one molecule, in the learned potential. A harder search from another seed found a site more than 0.05 eV lower in 1 of 30 cells, by 0.38 eV (57% of that one).", "film_alone": {"atoms_in_a_cell": {"Si": 30, "C": 10, "O": 55, "H": 30}, "density_g_per_cm3": 1.81, "median_gap_at_Γ_eV": {"r²SCAN+rVV10": 6.2, "rev-vdW-DF2": 5.37, "PBE0-D3(BJ)": 8.0, "r²SCAN": 6.34}}, "definitions": "A cell's energy of solution is that of moving one molecule or atom from the vacuum to the lowest site found in that cell, and is negative where it binds. The gas has to stay whole, with no new covalent bond, though it may bind to a metal's ion, and H₂O, NH₃, HF and H₂ to any cation. The potential relaxed it from dozens of starts in each cell, and r²SCAN+rVV10 from the lowest few of those. A real film also has rare sites that cells so small lack, which could hold the first of a gas more tightly. The gas's vibrations are harmonic, with the film held. One whose force constant is negative or under 0.05 eV/Å² is listed as soft, and is raised to that wherever it's used. The film's strain energy is that of its atoms as they stand, with the gas taken away, minus the relaxed film's. Two of the film's atoms count as bonded up to 0.33 Å beyond their covalent radii's sum, but not a metal to a metal, Si or Ge, nor two cations that only share an edge. A bond is listed as broken or made only if their distance also changes by more than 0.5 Å.", "cells_with_a_value": 5, "median_energy_of_solution_eV": {"r²SCAN+rVV10": -0.28, "rev-vdW-DF2": -0.24, "PBE0-D3(BJ)": -0.31, "r²SCAN": 0.03}, "methods_with_dispersion_agree": {"on_the_sign": true, "spread_eV": 0.07, "as_a_percent_of_r²SCAN+rVV10's": 25}, "r²SCAN+rVV10's_median_with_the_gas's_zero-point_energy_eV": -0.27, "by_cell": {"cell 1": {"energy_above_the_free_gas_eV": {"r²SCAN+rVV10": -0.23, "rev-vdW-DF2": -0.18, "PBE0-D3(BJ)": -0.28, "r²SCAN": 0.04}, "r²SCAN+rVV10": {"zero-point_energy_above_the_free_gas's_eV": 0.01, "gas's_wavenumbers_per_cm": [30, 40, 60], "nearest_contacts_Å": "Xe···H 3.04, Xe···H 3.20, Xe···H 3.35, Xe···O 3.41, Xe···H 3.42, Xe···O 3.47", "gas's_Bader_charge": 0.03, "from_its_centre_to_the_untouched_film's_nearest_atom_Å": 2.55, "film's_largest_move_Å": "H 1.84", "film's_strain_energy_eV": 0.03, "film's_bonds_changed": "none", "film's_atoms_within_4_Å_of_that_centre": "H 2.03 -2.00 1.06; H 2.65 1.70 -0.56; H -0.77 2.81 1.65; O -2.29 2.30 -1.05; H 0.25 -2.43 2.40; O -0.16 -2.63 -2.26; H -0.42 -1.07 3.30; H -2.31 1.99 1.92; H 1.09 -3.41 0.54; C 2.10 -3.04 0.73; O -3.36 0.01 -1.71; C -1.86 2.95 1.66; H 2.02 2.76 -1.82; O -2.67 -2.49 -1.33; C 2.60 2.73 -0.90; H 2.06 3.32 -0.15; C 0.01 -2.07 3.40"}}, "cell 2": {"energy_above_the_free_gas_eV": {"r²SCAN+rVV10": -0.26, "rev-vdW-DF2": -0.22, "PBE0-D3(BJ)": -0.29, "r²SCAN": 0.03}, "r²SCAN+rVV10": {"zero-point_energy_above_the_free_gas's_eV": 0.01, "gas's_wavenumbers_per_cm": [30, 40, 50], "nearest_contacts_Å": "Xe···H 2.98, Xe···H 3.21, Xe···H 3.28, Xe···H 3.30, Xe···O 3.47, Xe···O 3.56", "gas's_Bader_charge": 0.03, "from_its_centre_to_the_untouched_film's_nearest_atom_Å": 2.61, "film's_largest_move_Å": "H 0.45", "film's_strain_energy_eV": 0.04, "film's_bonds_changed": "none", "film's_atoms_within_4_Å_of_that_centre": "H -0.61 2.07 -2.06; H -0.28 3.14 0.56; H 1.30 -1.20 2.76; H 2.64 -0.36 1.95; O 0.28 -3.06 -1.61; O -2.74 -1.29 1.88; H 2.08 -0.75 -2.80; O 2.05 -3.06 0.39; C 2.38 -1.23 2.56; O -1.54 0.52 3.35; H 0.50 3.66 -0.94; O -1.90 -1.98 -2.64; H 1.46 3.50 0.54; C 0.48 3.81 0.14; C -1.49 2.55 -2.48; O -3.44 -1.71 -0.54; H 0.69 2.52 2.93; O -3.18 0.26 -2.28; H 3.47 -0.76 -1.69"}}, "cell 3": {"energy_above_the_free_gas_eV": {"r²SCAN+rVV10": -0.35, "rev-vdW-DF2": -0.34, "PBE0-D3(BJ)": -0.39, "r²SCAN": -0.08}, "r²SCAN+rVV10": {"zero-point_energy_above_the_free_gas's_eV": 0.01, "gas's_wavenumbers_per_cm": [30, 30, 40], "nearest_contacts_Å": "Xe···H 3.30, Xe···O 3.59, Xe···O 3.60, Xe···H 3.66, Xe···O 3.73, Xe···O 3.81", "gas's_Bader_charge": 0.02, "from_its_centre_to_the_untouched_film's_nearest_atom_Å": 3.25, "film's_largest_move_Å": "H 0.08", "film's_strain_energy_eV": 0.0, "film's_bonds_changed": "none", "film's_atoms_within_4_Å_of_that_centre": "H -0.50 1.88 -2.67; O -2.05 1.65 2.44; O 3.45 -0.85 -0.55; H -2.23 1.60 -2.43; O 1.94 -2.94 -1.24; O -3.12 -1.49 -1.61; H -0.36 3.60 1.29; O -2.16 -3.17 0.18; H 0.98 0.47 -3.74; C -1.47 1.88 -3.17; O -3.66 -1.19 0.99; H -0.45 -0.63 3.90"}}, "cell 4": {"energy_above_the_free_gas_eV": {"r²SCAN+rVV10": -0.4, "rev-vdW-DF2": -0.41, "PBE0-D3(BJ)": -0.45, "r²SCAN": -0.11}, "r²SCAN+rVV10": {"zero-point_energy_above_the_free_gas's_eV": 0.01, "gas's_wavenumbers_per_cm": [20, 30, 30], "nearest_contacts_Å": "Xe···H 3.24, Xe···H 3.42, Xe···H 3.47, Xe···O 3.75, Xe···O 3.86, Xe···O 3.88", "gas's_Bader_charge": 0.03, "from_its_centre_to_the_untouched_film's_nearest_atom_Å": 3.11, "film's_largest_move_Å": "H 0.15", "film's_strain_energy_eV": 0.0, "film's_bonds_changed": "none", "film's_atoms_within_4_Å_of_that_centre": "H -0.51 2.68 1.74; H 2.80 -0.35 -1.93; H 0.66 -2.57 2.25; O 0.74 -1.46 -3.37; O -2.58 -2.87 -0.16; O -3.79 -0.54 -0.65; O -1.88 1.46 -3.10; O 1.27 1.16 -3.52; H 0.63 -3.79 0.97"}}, "cell 5": {"energy_above_the_free_gas_eV": {"r²SCAN+rVV10": -0.28, "rev-vdW-DF2": -0.24, "PBE0-D3(BJ)": -0.31, "r²SCAN": 0.03}, "r²SCAN+rVV10": {"zero-point_energy_above_the_free_gas's_eV": 0.01, "gas's_wavenumbers_per_cm": [20, 50, 50], "nearest_contacts_Å": "Xe···H 3.14, Xe···H 3.15, Xe···H 3.16, Xe···H 3.29, Xe···H 3.41, Xe···O 3.58", "gas's_Bader_charge": 0.03, "from_its_centre_to_the_untouched_film's_nearest_atom_Å": 2.72, "film's_largest_move_Å": "H 0.61", "film's_strain_energy_eV": 0.04, "film's_bonds_changed": "none", "film's_atoms_within_4_Å_of_that_centre": "H -3.13 -0.31 -0.01; H 3.06 0.20 0.70; H 1.24 2.54 1.41; H -1.99 0.03 -2.63; H -2.24 -2.48 0.69; O 0.84 -0.73 3.40; H -1.03 -1.38 -3.15; O 1.26 0.63 -3.31; H 3.34 -1.37 -0.09; O -2.33 1.34 2.50; H -1.56 -3.37 -0.66; C -1.45 -0.41 -3.47; O -1.55 -1.81 3.02; C 3.82 -0.44 0.24; C -3.90 0.40 0.31; O 0.65 -3.15 2.37"}}}, "run_times": ["r²SCAN+rVV10 relaxation and vibrations of the free gas, in VASP (1 atoms): 48 s on 16 vCPUs (AMD EPYC).", "single points in r²SCAN+rVV10, then rev-vdW-DF2, then r²SCAN, then PBE0-D3(BJ), in VASP, 16 runs (1 to 126 atoms): 169 to 1,964 s each on 16 vCPUs (AMD EPYC, Intel Xeon).", "r²SCAN+rVV10 relaxation of the film alone, in VASP, 10 runs (125 atoms): 247 to 5,140 s each on 16 vCPUs (AMD EPYC, Intel Xeon).", "the search for sites and paths with the learned potential PET-MAD-S 1.6, 5 runs (126 atoms): 1,466 to 5,071 s each on 16 vCPUs (AMD EPYC, Intel Xeon).", "r²SCAN+rVV10 relaxation of the gas at a site, in VASP, 17 runs (126 atoms): 159 to 669 s each on 16 vCPUs (AMD EPYC, Intel Xeon).", "r²SCAN+rVV10 search for the saddle at a top, in VASP, 28 runs (126 atoms): 314 to 1,896 s each on 16 vCPUs (AMD EPYC, Intel Xeon).", "r²SCAN+rVV10 relaxations from both sides of the highest top, in VASP, 5 runs (126 atoms): 1,235 to 2,008 s each on 16 vCPUs (AMD EPYC).", "single points in r²SCAN+rVV10, in VASP, 10 runs (125 atoms): 245 to 381 s each on 16 vCPUs (AMD EPYC, Intel Xeon).", "r²SCAN+rVV10 vibrations of the gas in the held film, in VASP, 10 runs (126 atoms): 363 to 1,181 s each on 16 vCPUs (AMD EPYC, Intel Xeon)."]}